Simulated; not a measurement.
{"formula": "Au3SnBi2", "space_group": "Cmcm", "property": "orbital make-up of the electronic states", "method": {"name": "r²SCAN+rVV10, with Löwdin's projections of the states", "program": "our DFT code", "known_error": "In our tests on 61 crystals, our DFT code and VASP agreed within 0.05 eV on a centre and 1 point on a share nine times in ten, but another choice of orbitals often changes a share by 10 to 60% of itself, and typically moves a centre by 0.1 eV, or by 0.3 for an early metal's d and 0.7 for a metal's p."}, "notes": ["Our DFT code projects the states on free atoms' orbitals, made orthogonal by Löwdin's method, and our own script averages over energy, so counts and shares are approximate.", "A shell's centre is the mean energy of the middle 80% of its filled states, over all its element's atoms, and its marks are the means around their 10% and 90% points. Its count includes its share of the bonds, so a formally empty shell has one too.", "Energies are from the Fermi level, and states are counted down to −12 eV, or −17 for Sn 5s, Sn 5p, Bi 6s and Bi 6p. A shell may have gaps between its marks, so its centre is a mean and needn't be a level. Weight in a distant band can pull a mark far out, and the centre too.", "Densities of states are of both spins, and are converged to about 5%, except beside narrow peaks and in dips. Those at the Fermi level are averaged over about 0.1 eV, so beside a steep edge they take in its tail.", "The rest of the states lies in shells that aren't named, such as most elements' outer s, or in no orbital, as between the atoms. Most metals' empty p shells aren't projected on, so their neighbours' counts and shares take in part of that weight.", "These states are calculated without spin–orbit coupling, which would split Au 5d, Bi 6p and Sn 5p."], "values": {"filled_shells": {"Au 5d": {"electrons_per_atom": 9.6, "centre_eV": -5.04, "lower_mark_eV": -6.4, "upper_mark_eV": -3.5}, "Sn 5s": {"electrons_per_atom": 1.7, "centre_eV": -7.26, "lower_mark_eV": -9.3, "upper_mark_eV": -1.7}, "Sn 5p": {"electrons_per_atom": 2.6, "centre_eV": -3.55, "lower_mark_eV": -6.9, "upper_mark_eV": -0.6}, "Bi 6s": {"electrons_per_atom": 1.9, "centre_eV": -11.07, "lower_mark_eV": -12.5, "upper_mark_eV": -4.3}, "Bi 6p": {"electrons_per_atom": 3.2, "centre_eV": -3.34, "lower_mark_eV": -6.6, "upper_mark_eV": -0.6}}, "states_at_the_fermi_level_per_eV_per_atom": 0.39, "mean_states_per_eV_per_atom_in_ranges_from_the_fermi_level": {"−1.5 to 0 eV": 0.39, "−0.3 to 0 eV": 0.35, "0 to 0.3 eV": 0.4, "0 to 1.5 eV": 0.4}, "shares_at_the_fermi_level_percent": {"Bi 6p": 46, "Sn 5p": 23, "Au 5d": 12, "Sn 5s": 3, "Bi 6s": 2, "the rest": 13}, "states_at_the_fermi_level_per_eV_per_atom_of_its_element": {"Au 5d": 0.097, "Sn 5s": 0.071, "Sn 5p": 0.54, "Bi 6s": 0.025, "Bi 6p": 0.54}}, "structure": {"cell": {"a": 13.603, "b": 7.736, "c": 5.554}, "sites": [["Au", "4a", 0, 0, 0], ["Au", "8e", 0.3481, 0, 0], ["Sn", "4c", 0, 0.3241, 0.25], ["Bi", "8g", 0.1718, 0.8377, 0.25]], "relaxed_in": "r²SCAN+rVV10", "starting_structure": "a calculated one from the Alexandria database"}, "ground_state": {"method": "r²SCAN+rVV10", "program": "our DFT code", "energy_above_hull_meV_per_atom": 0, "magnetic_order": "none"}, "notes_on_the_results": {"notes": ["Within 1.5 eV of the Fermi level the density of states, per eV and atom and averaged over about 0.1 eV, is highest (0.48) at the lower end of that range. Within 1.5 eV of the Fermi level it is lowest (0.33) at −0.35 eV."]}, "run_times": {"this_property": ["Our DFT code, r²SCAN+rVV10 single point with density of states (12 atoms, 252 k-points, 1,200-point k-mesh for the density of states): 44 s on 16 vCPUs (AMD EPYC)."]}}